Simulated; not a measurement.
{"molecule": "IrF(NH2)", "what": "The cross section and rate for the ionisation of amidofluoroiridium by electrons, with its polarisability, in the gas", "formula": "H2FIrN", "ligands": {"NH2": "amido"}, "about": "Each species is calculated as one molecule in vacuum, in its lowest form found. Molecules are chosen to fill series, and some have never been made.", "series": ["The ions of MF(NH2), in the gas", "The ions of Ir(NH2)X, in the gas", "The ions of IrFX, in the gas", "The ions of IrFₙ(NH2), in the gas", "The ions of IrF₂₋ₙ(NH2)ₙ, in the gas"], "method": {"structure": "The lowest form found of the neutral, a doublet, from starts that the learned potential OrbMol-v2 proposed. It was relaxed in ωB97X-D3(BJ), in PySCF.", "cross_section": "The binary-encounter-Bethe (BEB) model of Kim and Rudd (Phys. Rev. A 50, 3954), a formula with no fitted constant, on the binding and kinetic energies of Hartree–Fock orbitals from PySCF 2.15.1. Those are in def2-TZVP. The level with the largest share (85%) of the orbital that ωB97X-D3(BJ)'s ion lacks is moved to ωB97M-V's vertical ionisation energy, as is any that lies above that, and the others keep Hartree–Fock's energies, which are often too deep. The rates depend strongly on those levels, so they're rougher than the peak. It's the total over all the ions that a collision gives, but leaves out excitation followed by autoionisation. Orbitals of like energies are listed together. Atoms beyond Ne have that basis uncontracted, and SBKJC core potentials, after Huo and Kim (Chem. Phys. Lett. 319, 576). Ionisation from those cores is left out.", "on_G₀W₀'s_levels": "The same sum, on ωB97X-D3(BJ)'s orbitals in that basis, with their binding energies from PySCF's G₀W₀ (density-fitted, by analytic continuation), and with no level moved. Each estimates a band of the photoelectron spectrum, without spin–orbit coupling, though beyond about 20 eV a real band often breaks up into satellites. Levels that DFT puts deeper than 40 eV only keep DFT's energies, and are marked so. A level's make-up is Löwdin's, in the free atoms' orbitals. Each spin has levels of its own, which only roughly stand for the ion's multiplets.", "dipole_and_polarisability": "ωB97M-V without its VV10 term, in PySCF, with all electrons in x2c-TZVPPall and diffuse functions. The polarisability is the electronic part alone, from the dipole in small static fields."}, "checks_against_measurements": ["On 1 measured peak cross section of a transition metal's compound, BEB on Hartree–Fock's levels is off by 0.30 Å² (2.0%), but that is too few to judge. BEB on G₀W₀'s levels is off by 9.7%.", "The rates, and the cross sections away from the peak, aren't checked.", "On 23 measured first photoelectron bands of transition metals' compounds (mostly closed shells), G₀W₀ is off by a mean of 0.25 eV (2.6%) and at most 0.7 eV, which passes the limit of 5% that was set beforehand. Their deeper levels aren't checked.", "On 16 measured polarisabilities (of hydrides, halides, three metallocenes and OsO4), ωB97M-V is off by a mean of 0.31 Å³ (3.6%), which passes the limit of 6% that was set beforehand, as do its trends. It had no case like this one, so this counts as unchecked."], "doubts": ["Some of these results are doubtful; see the notes after them."], "vertical_ionisation_energy_eV": {"ωB97M-V": 9.05, "PBE0-D3(BJ)": 9.0, "r²SCAN-D4": 9.07, "B2GP-PLYP-D3(BJ)": 9.35, "CCSD(T)": 9.15}, "Hartree–Fock_orbitals_[binding_eV,kinetic_eV,electrons]": [[9.6, 44.9, 1, "moved to the ionisation energy"], [10.2, 39.1, 1], [11.4, 61.3, 2], [11.8, 65.5, 1], [12.0, 43.9, 1], [12.2, 62.1, 1], [12.9, 67.1, 1], [13.7, 45.0, 1], [15.7, 70.0, 2], [16.1, 77.6, 1], [16.5, 70.9, 1], [17.1, 74.3, 2], [19.0, 62.2, 2], [19.2, 37.4, 2], [31.1, 51.1, 1], [31.9, 53.1, 1], [41.0, 105.4, 2], [66.2, 60.9, 2], [67.6, 60.2, 2], [69.1, 60.0, 2], [115.2, 45.9, 2], [424.5, 601.9, 2], [713.9, 1013.4, 2]], "BEB_cross_section_Å²": {"10 eV": 0.0635, "12 eV": 0.35, "15 eV": 1.25, "20 eV": 2.91, "30 eV": 5.58, "50 eV": 7.93, "70 eV": 8.63, "100 eV": 8.71, "200 eV": 7.36, "500 eV": 4.57, "1000 eV": 2.84}, "its_peak": {"eV": 87, "Å²": 8.76}, "BEB_rate_coefficient_for_Maxwellian_electrons_m³_per_s": {"kT = 2 eV": {"value": 2.1e-16, "with_the_methods'_highest_and_lowest_ionisation_energies": [2e-16, 2.2e-16]}, "kT = 3 eV": {"value": 1.7e-15, "with_the_methods'_highest_and_lowest_ionisation_energies": [1.6e-15, 1.7e-15]}, "kT = 5 eV": {"value": 1.1e-14, "with_the_methods'_highest_and_lowest_ionisation_energies": [1.1e-14, 1.1e-14]}, "kT = 10 eV": {"value": 5.7e-14, "with_the_methods'_highest_and_lowest_ionisation_energies": [5.6e-14, 5.7e-14]}}, "on_G₀W₀'s_levels": {"G₀W₀_levels_[binding_eV,kinetic_eV,electrons,make-up]": [[8.8, 38.2, 1, "47% Ir 6s, 45% Ir 5d"], [9.3, 38.8, 1, "47% Ir 6s, 44% Ir 5d"], [9.3, 59.7, 2, "94% Ir 5d"], [9.8, 62.2, 2, "90% Ir 5d"], [10.3, 66.8, 1, "86% Ir 5d"], [12.2, 47.9, 2, "70% N 2p"], [14.3, 76.6, 3, "78% F 2p"], [15.0, 73.3, 3, "68% F 2p"], [17.2, 59.1, 2, "37% N 2p, 29% F 2p"], [18.1, 37.5, 2, "64% N 2p, 28% H 1s"], [27.8, 53.4, 2, "64% N 2s, 28% H 1s"], [35.4, 106.8, 2, "92% F 2s"], [59.8, 61.0, 3, "100% Ir 5p", "DFT's"], [60.7, 60.7, 2, "98% Ir 5p", "DFT's"], [62.0, 60.4, 1, "98% Ir 5p", "DFT's"], [103.8, 46.9, 2, "99% Ir 5s", "DFT's"], [393.9, 601.4, 2, "100% N 1s", "DFT's"], [673.2, 1012.9, 2, "100% F 1s", "DFT's"]], "BEB_cross_section_Å²": {"10 eV": 0.225, "12 eV": 0.993, "15 eV": 2.27, "20 eV": 4.46, "30 eV": 7.47, "50 eV": 9.97, "70 eV": 10.6, "100 eV": 10.5, "200 eV": 8.71, "500 eV": 5.33, "1000 eV": 3.28}, "its_peak": {"eV": 80, "Å²": 10.7}, "BEB_rate_coefficient_for_Maxwellian_electrons_m³_per_s": {"kT = 2 eV": 4.6e-16, "kT = 3 eV": 3.1e-15, "kT = 5 eV": 1.7e-14, "kT = 10 eV": 8e-14}, "agreement": "Its first level, at 8.82 eV, is 2% below ωB97M-V's vertical ionisation energy without its spin–orbit shift. Its peak is 22% above that on Hartree–Fock's levels, and its rate at kT = 3 eV is 86% above theirs."}, "in_ωB97M-V": {"dipole_moment_D": 4.02, "mean_polarisability_Å³": 7.48}, "atoms_in_ωB97X-D3(BJ)_Å": "Ir 0.000 0.000 0.000; F 1.623 -0.846 -0.252; N -1.411 0.600 0.995; H -2.186 0.011 1.279; H -1.390 1.459 1.535", "notes_on_the_results": {"doubts": ["The quartet of IrF(NH2) lies too close to its doublet to be sure of its spin.", "In the reference determinant of B2GP-PLYP-D3(BJ), IrF(NH2) is a mixture of spins (⟨S²⟩ is 1.01, against 0.75 for a pure doublet), which makes B2GP-PLYP-D3(BJ) less sure.", "In the reference determinant of CCSD(T), IrF(NH2)⁺ at the neutral's structure is a mixture of spins (⟨S²⟩ is 2.23, against 2.00 for a pure triplet), which makes CCSD(T) and B2GP-PLYP-D3(BJ) less sure."]}, "run_times": ["ωB97X-D3(BJ) relaxations of a neutral species, with its vibrations, and its single points in four functionals and with spin–orbit coupling, and its ions at that structure, its Hartree–Fock orbitals and its dipole in small fields, in PySCF (5 atoms): 1,049 s on 4 vCPUs (AMD EPYC).", "ωB97X-D3(BJ) single points of a neutral and its cation, with the neutral's Hartree–Fock orbitals and G0W0 levels, in PySCF (5 atoms): 46 s on 4 vCPUs (Intel Xeon)."]}